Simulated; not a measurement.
{"formula": "GeSbTe3", "space_group": "R3m", "property": "one free layer's structure and bands, and the energy to peel it off the crystal", "method": {"name": "r²SCAN+rVV10", "program": "dft", "known_error": "In our tests its exfoliation energies lay within the wide scatter of measurements for three crystals and 35% under the one measurement for a fourth, and of gapless layers only graphene has been compared, whose work function it put 0.3 eV too low."}, "notes": ["The layer is polar, so its work functions are for its lower face and then its upper one, by the heights in its structure.", "The layer's values leave out spin–orbit coupling.", "The shortest contact between the crystal's layers is Te–Te.", "The layer was relaxed with about 14 Å of vacuum between its images, keeping its symmetry, and wasn't tested for distortions or unstable vibrations. Its cell is converged to about 0.3% by its stress, with any steps made between relaxations in fixed cells.", "The space group and the ground state are the bulk crystal's, as are the sizes of the errors in the later notes, though their warnings about the method hold for the layer too."], "caution": "The crystal's structure or ground state is in some doubt; see the notes after the results.", "structure": {"free_layer": {"layer_group_in_its_standard_setting": "p3m1", "cell": {"a": 4.095, "b": 4.095, "gamma": 120.0}, "columns": ["element", "x", "y", "height_Å"], "atoms": [["Ge", 0.0, 0.0, 2.141], ["Sb", 0.3333, 0.6667, -1.816], ["Te", 0.0, 0.0, -3.623], ["Te", 0.6667, 0.3333, 0.126], ["Te", 0.3333, 0.6667, 3.623]], "relaxed_in": "r²SCAN+rVV10"}, "bulk_crystal": {"cell": {"a": 4.106, "c": 30.9}, "sites": [["Ge", "3a", 0, 0, 0], ["Sb", "3a", 0, 0, 0.2049], ["Te", "3a", 0, 0, 0.3815], ["Te", "3a", 0, 0, 0.6012], ["Te", "3a", 0, 0, 0.8127]], "relaxed_in": "r²SCAN+rVV10", "starting_structure": "a calculated one from the Materials Project"}}, "values": {"exfoliation_energy_meV_per_Å2": 23.6, "exfoliation_energy_meV_per_atom": 69, "layer_band_gap_eV": 0.0, "layer_states_at_fermi_level_per_eV_per_atom": 0.46, "layer_work_function_eV": [4.97, 5.07], "layer_step_in_vacuum_level_eV": 0.11, "layer_magnetic_order": "none", "layer_thickness_between_outermost_nuclei_Å": 7.25, "layer_strain_when_freed_percent": -0.3, "layer_spacing_in_the_crystal_Å": 10.3, "shortest_contact_between_layers_Å": 3.84}, "ground_state": {"method": "r²SCAN+rVV10", "program": "dft", "energy_above_hull_meV_per_atom": 44, "magnetic_order": "none"}, "notes_on_the_results": {"notes": ["The remaining notes are on the crystal's structure and ground state.", "The crystal lies 44 meV per atom above another structure of this formula, one built by analogy with a form of SbSiTe₃, in space group R-3."]}, "run_times": {"this_property": ["r²SCAN+rVV10 single point, 6 runs (5 atoms): from 16 s (196 k-points, cell with vacuum) to 65 s (1,372 k-points) on 4 vCPUs (AMD EPYC), summing to 3.8 min.", "r²SCAN+rVV10 single point (5 atoms, 1,372 k-points): 33 s on 16 vCPUs (AMD EPYC).", "r²SCAN+rVV10 relaxation in a fixed cell, 3 runs (5 atoms, 196 k-points, cell with vacuum): from 9 s (5 steps) to 12 s (6 steps) on 16 vCPUs (AMD EPYC), summing to 31 s.", "r²SCAN+rVV10 single point with band energies (5 atoms, 196 k-points, bands at 102 k-points, cell with vacuum): 12 s on 16 vCPUs (AMD EPYC).", "Together these used 35 vCPU-minutes."]}}